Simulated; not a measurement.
{"formula": "Ti5RhIr4", "space_group": "P4/mmm", "property": "Bader charges", "method": {"name": "r²SCAN, with Bader's analysis of the density", "program": "our DFT code", "known_error": "In our tests on over 100 crystals, our DFT code's and VASP's mean charges of an element differed by 0.01 e in the median, and by about 0.3 e at most, in perchlorates, where our DFT code's match a calculation with all the electrons."}, "notes": ["Sites are numbered by element in the order of the structure's list, and are given only where an element's atoms differ by 0.05 e or more.", "A Bader charge is not an oxidation state: in a salt it's usually smaller, and in an alloy it also counts how the atoms share the space.", "Our own script averages the atoms' charges, and gives any maximum of the density on a bond between two like atoms of a non-metal or metalloid to those atoms.", "Electrons between the atoms, as in an electride, count as an atom's unless the density has a maximum there.", "The values leave out spin–orbit coupling."], "values": {"mean_charges_e": {"Ti": 1.52, "Rh": -1.38, "Ir": -1.55}, "charges_of_unlike_sites_e": {"Ti1": 1.54, "Ti2": 1.54, "Ti3": 1.49}, "mean_basin_volumes_Å3": {"Ti": 9.0, "Rh": 19.6, "Ir": 20.9}}, "structure": {"cell": {"a": 2.928, "c": 17.303}, "sites": [["Ti", "1a", 0, 0, 0], ["Ti", "2g", 0, 0, 0.2007], ["Ti", "2g", 0, 0, 0.4008], ["Rh", "1d", 0.5, 0.5, 0.5], ["Ir", "2h", 0.5, 0.5, 0.1013], ["Ir", "2h", 0.5, 0.5, 0.3011]], "relaxed_in": "r²SCAN", "starting_structure": "a calculated one from the Alexandria database"}, "ground_state": {"method": "r²SCAN", "program": "our DFT code", "energy_above_hull_meV_per_atom": 27, "magnetic_order": "none"}, "run_times": {"this_property": ["Our DFT code, r²SCAN single point with Bader charges (10 atoms, 576 k-points): 46 s on 4 vCPUs (AMD EPYC)."]}}